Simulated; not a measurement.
{"series": "Knocking atoms off bare TiN(111), ending in Ti, then modified (N replaced by 3 Cl: 1 in the cell, or 1.1 per nm²), along the normal", "what_changes": "the kicked atoms", "about": "These values are gathered from the members' own records, and the series may have further members that aren't given here. A pair of members is compared in the methods that have both. The methods disagree on it if two put it in opposite orders, each by more than any stated margin, and it's otherwise too close to tell if one is within that margin. Signs are counted likewise. A percentage is null where the mean size is within the margin. Agreement between methods doesn't show that they're right.", "quantities": [{"quantity": "the frozen removal energy, in eV", "methods_and_checks": ["In VASP, on few k-points. The energy to take the kicked atoms far away with every atom frozen, theirs and the slab's, as single points on the r²SCAN structure. The slab and the free atoms are each neutral, and each the lowest that a few starting spins led to. The other methods start from r²SCAN's electronic states, and only rVV10 has long-range dispersion. Nothing relaxes, so it's more than a desorption energy. It can't be measured."], "members": [{"member": "Cl from atom 96, with 3 bonds to Ti", "r²SCAN": 5.03, "r²SCAN+rVV10": 5.19, "PBEsol": 5.37, "RPBE": 4.52}, {"member": "TiCl from atom 93, with 4 bonds to N and Ti", "r²SCAN": 7.21, "r²SCAN+rVV10": 7.65, "PBEsol": 8.47, "RPBE": 6.52}], "agreement": {"margin": 0.1, "all methods": {"on_each_member's_sign": {"agree": 2, "disagree": 0}, "on_each_pair's_order": {"agree": 1, "disagree": 0}}, "r²SCAN+rVV10 against r²SCAN": {"on_each_member's_sign": {"agree": 2, "disagree": 0}, "on_each_pair's_order": {"agree": 1, "disagree": 0}, "mean_difference": 0.3, "mean_absolute_difference_as_percent_of_the_mean_size": 4.9, "mean_absolute_difference_in_changes_between_members_as_percent_of_their_mean_size": 12.8}, "PBEsol against r²SCAN": {"on_each_member's_sign": {"agree": 2, "disagree": 0}, "on_each_pair's_order": {"agree": 1, "disagree": 0}, "mean_difference": 0.8, "mean_absolute_difference_as_percent_of_the_mean_size": 13.1, "mean_absolute_difference_in_changes_between_members_as_percent_of_their_mean_size": 42.2}, "RPBE against r²SCAN": {"on_each_member's_sign": {"agree": 2, "disagree": 0}, "on_each_pair's_order": {"agree": 1, "disagree": 0}, "mean_difference": -0.6, "mean_absolute_difference_as_percent_of_the_mean_size": 9.8, "mean_absolute_difference_in_changes_between_members_as_percent_of_their_mean_size": 8.3}}}]}